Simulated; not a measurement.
{"step": "AlH3Br* → AlH2Br* + H*", "face": "γ-TiAl(110)", "about": "Part of a network of reactions for the thermal atomic layer deposition of TiAl on itself. The slab was cut from the crystal at rev-vdW-DF2's lattice (a = 2.808, c = 4.064 Å), and is 8.4 Å thick, with its lowest 57% of atoms held and Al outermost. Its indices are those of the usual four-atom cell, whose a is √2 times that one. In rev-vdW-DF2 it had the lowest surface energy, by only 1 to 3%, of 8 endings of 5 low-index faces that aren't polar, each in its smallest cell, at chemical potentials midway between those of the film's equilibria with its two neighbouring solids. In rev-vdW-DF2's tests of this slab with Cl, CO and an adatom, a finer k-mesh than the energies' moved an energy of adsorption by up to 0.02 eV (1.3%), a wider cell (where the site was the same) by 0.02 eV (1.4%), and more held layers by 0.09 eV (6.0%), where the percentages are of those energies' mean size. The film is taken to be this form of the crystal, though it may grow in another, or be amorphous. The clean slab has no moment in rev-vdW-DF2, but r²SCAN+rVV10 has a magnetic state that is 5 meV an atom lower, which isn't used.", "method": "Plane-wave PAW DFT in our DFT code. rev-vdW-DF2 made the structures and vibrations, from starts that learned potentials proposed, and r²SCAN+rVV10, optB88-vdW and RPBE are single points on those structures. optB88-vdW is close kin to rev-vdW-DF2, so their agreement shows little, and RPBE has no dispersion, so it binds large fragments too weakly. A star marks what is adsorbed. Each fragment is alone in its cell on a clean face, where a film that grows is crowded and rough. Energies are electronic, with no zero-point energy unless they say so. The slab is Al48Ti36, with its lowest 48 atoms held, in a cell of 1.37 nm² by 25 Å, with a dipole correction. Its k-mesh is 2×2 shifted for structures and 3×3 for energies, which are extrapolated from a Gaussian smearing of 0.2 eV. Each energy had a search for lower electronic states. rev-vdW-DF2's also tested for a magnet, and the other methods have spin only where it found one. Wavenumbers are with the slab held still, so by the reduced mass the stretch of a bond to one of its atoms is too low, by up to about half where that atom is much the lighter. Reactants and products are each at their lowest found, and apart, from runs that aren't among those timed here. Atoms count as bonded within 1.22 times the sum of their covalent radii plus 0.1 Å, and hollows of different stacking aren't told apart.", "search": "The learned potential PET-MAD began 18 scans and 40 guesses with the bonds half made, and refined the lowest, which it also tried at 24 other places. Another learned potential climbed from 32 copies of the lowest tops. DFT tried 2 of the lowest paths, and a lower one may exist. Moves between sites and conformers are taken to be faster than the step. One calculator jumped between all these structures, which is the likely cause of any warning on its trajectory's energy.", "known_errors": ["Against 15 barriers of small molecules on Ru, Rh, Ir and NiAl, derived from measurements (three are those of functionals that match molecular beams, one of them RPBE), the mean absolute error was 0.41 eV (46% of the mean size) in rev-vdW-DF2, 0.50 (55%) in r²SCAN+rVV10, 0.35 (39%) in optB88-vdW and 0.16 (18%) in RPBE. On average rev-vdW-DF2 put the 7 from the gas 0.56 eV (77%) too low, the 5 splittings on the surface 0.29 eV (31%) too low and the 3 recombinations 0.28 eV (22%) too high. In rev-vdW-DF2, 29 differences between them of over 0.2 eV (0.87 on average) were 58% off, and 86% had the right sign. So rev-vdW-DF2 missed our pass mark (0.2 eV and 25%, with differences under 50% off and 85% right in sign). RPBE met it. Trends between faces are barely tested. No measured case had a halogen, a precursor or a large ligand, or was on Mo or a silicide.", "In all 26 whole reactions that were checked against tabulated enthalpies (of metal halides, carbonyls and RuO₄), all four methods put the way from the gaseous precursor to the film too far uphill, by a mean 1.6 to 1.9 eV a molecule (47% to 57% of the mean size). Their spread doesn't show this error, and how it's shared among the steps is unknown.", "A random 162 steps were searched again on PET-MAD alone, about three times as hard and from another seed. In rev-vdW-DF2 its top was over 0.1 eV lower (about 14% of a typical barrier) in 24, and that much higher in 11. Only 10 of the lower ones were converged saddles that lead to the products, and those were at most 0.5 eV lower.", "As a test of the program alone, VASP made r²SCAN+rVV10 single points on the same structures for 1099 steps of smaller fragments without spin. Its barriers differed from our DFT code's by a mean 0.004 eV (0.6% of their mean size), and by at most 0.03."], "outcome": "The top is a saddle that was converged on DFT's forces, with a negative curvature along its mode. DFT relaxations from its two sides gave the structures before and after it. Those could stop at 0.05 eV/Å, so either may be a shelf and no true minimum.", "top_above_the_reactants_eV": {"rev-vdW-DF2": 0.13, "r²SCAN+rVV10": 0.13, "optB88-vdW": 0.18, "RPBE": 0.2, "range": "0.07 eV, 44% of their mean size (0.05 eV without RPBE)"}, "reaction_energy_eV": {"rev-vdW-DF2": -0.3, "r²SCAN+rVV10": -0.32, "optB88-vdW": -0.25, "RPBE": -0.22, "range": "0.10 eV, 37% of their mean size (0.07 eV without RPBE)", "signs": "agree"}, "rates": {"about": "By transition-state theory, at kT/h over the highest in free energy of the top and the two sides, with no tunnelling, diffusion or count of equivalent paths. Where two fragments meet, a constant is per site, and is to be multiplied by both coverages. The adsorbate's atoms vibrate harmonically on a rigid slab, with imaginary modes and those under 50 cm⁻¹ raised to that, which understates the entropy of what is loosely bound.", "°C": [200, 300, 400], "forward": {"rev-vdW-DF2_zero_point_change_to_the_top_eV": -0.07, "rev-vdW-DF2_prefactor_over_the_top_at_300_°C_per_s": "7.7e+12", "log10_rate_constant_per_s": {"rev-vdW-DF2": [12.3, 12.4, 12.5], "r²SCAN+rVV10": [12.2, 12.4, 12.5], "optB88-vdW": [11.6, 11.9, 12.1], "RPBE": [11.5, 11.8, 12.0], "range": [0.8, 0.6, 0.5], "range_without_RPBE": [0.7, 0.5, 0.4]}}, "backward": {"rev-vdW-DF2_zero_point_change_to_the_top_eV": -0.08, "rev-vdW-DF2_prefactor_over_the_top_at_300_°C_per_s": "9.1e+12", "log10_rate_constant_per_s": {"rev-vdW-DF2": [9.2, 9.9, 10.4], "r²SCAN+rVV10": [9.0, 9.8, 10.3], "optB88-vdW": [9.1, 9.8, 10.4], "RPBE": [9.3, 10.0, 10.5], "range": [0.3, 0.2, 0.2], "range_without_RPBE": [0.2, 0.1, 0.1]}}}, "in_rev-vdW-DF2": {"apart": {"AlH3Br*": "Al to 4 Al and 1 Ti; H to 2 Ti; H to 1 Al (×2)", "AlH2Br*": "Al to 4 Al and 1 Ti; H to 1 Al; H to 1 Al and 2 Ti", "H*": "H to 1 Al and 2 Ti"}, "along_the_path": {"before": {"eV_against_the_top_on_the_structures_mesh": -0.03, "parting_Al1–H4_Å": 1.92, "bonded": "Al to 2 Al and 2 Ti; H to 1 Al and 1 Ti (×2); H to 1 Al"}, "top": {"eV_against_the_top_on_the_structures_mesh": 0.0, "parting_Al1–H4_Å": 2.29, "bonded": "Al to 2 Al and 2 Ti; H to 1 Ti; H to 1 Al and 1 Ti; H to 1 Al"}, "after": {"eV_against_the_top_on_the_structures_mesh": -0.28, "parting_Al1–H4_Å": 3.19, "bonded": "Al to 2 Al and 2 Ti; H to 1 Al and 1 Ti; H to 1 Al and 2 Ti; H to 1 Al"}}, "at_the_top": {"bonds_to_the_slab_Å": {"Al1–Al(s)": [2.57, 2.69], "Al1–Ti(s)": [2.71, 2.76], "H3–Ti(s)": [1.87], "H4–Al(s)": [1.84], "H4–Ti(s)": [1.89], "H5–Al(s)": [1.73]}, "own_bonds_Å": {"Al1–Br2": 2.31, "Al1–H3": 1.89, "Al1–H5": 1.78}, "bader_charge_e": -1.97, "bader_charges_e": {"Al1": 1.16, "Br2": -0.77, "H3": -0.76, "H4": -0.74, "H5": -0.86}, "work_function_eV": {"clean": 4.29, "with_it": 4.59}, "d_band_centre_of_the_bonded_atoms_when_clean_eV": 1.13, "largest_move_of_a_slab_atom_Å": 0.48, "wavenumbers_cm-1": "425i 28 33 119 141 272 422 478 600 759 836 1130 1197 1251 1355", "structure_Å": "Al1 0.00 0.00 1.22; Br2 1.04 0.12 3.28; H3 -0.39 -1.76 0.65; H4 -0.41 2.13 0.48; H5 -1.70 0.02 1.76; Ti(s) 0.12 -1.38 -1.11; Ti(s) 0.08 1.36 -1.18; Al(s) 2.39 0.00 -0.01; Al(s) -2.34 -0.01 0.16; Al(s) -2.05 2.80 -0.02"}}, "doubts": ["Some of these results are doubtful; see the notes after them."], "notes_on_the_results": {"doubts": ["AlH3Br* is 0.11 eV higher in rev-vdW-DF2 in the lowest pose found with no bond past the usual limit.", "AlH2Br* is 0.13 eV higher in rev-vdW-DF2 in the lowest pose found with no bond past the usual limit."]}, "run_times": ["a search for a fragment's poses with the learned potential PET-MAD (89 atoms): 254 s on 16 vCPUs (AMD EPYC).", "a search for a step's saddles with the learned potential PET-MAD (89 atoms): 481 s on 16 vCPUs (AMD EPYC).", "rev-vdW-DF2 search for a saddle and its ends in our DFT code, with the learned potential PET-MAD choosing the steps, 2 runs (89 atoms): 229 to 680 s each on 16 vCPUs (AMD EPYC, Intel Xeon).", "rev-vdW-DF2 relaxation of a slab in our DFT code (84 atoms): 24 s on 16 vCPUs (AMD EPYC).", "rev-vdW-DF2 single point on a slab in our DFT code, with a search for lower electronic states, 3 runs (84 to 89 atoms): 22 to 766 s each on 16 vCPUs (AMD EPYC, Intel Xeon).", "r²SCAN+rVV10 single point on a slab in our DFT code, with a search for lower electronic states, 2 runs (84 to 89 atoms): 85 to 121 s each on 16 vCPUs (AMD EPYC).", "optB88-vdW single point on a slab in our DFT code, with a search for lower electronic states, 2 runs (84 to 89 atoms): 35 to 100 s each on 16 vCPUs (AMD EPYC, Intel Xeon).", "RPBE single point on a slab in our DFT code, with a search for lower electronic states, 2 runs (84 to 89 atoms): 26 to 64 s each on 16 vCPUs (AMD EPYC, Intel Xeon).", "searches for saddles and their ends with a learned potential, and not DFT (89 atoms): 30 s on one shared H100.", "rev-vdW-DF2 force constants of an adsorbate by finite differences in our DFT code (89 atoms): 1,486 s on 16 vCPUs (Intel Xeon)."]}